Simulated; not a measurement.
{"formula": "KNiFe2Br8", "space_group": "P1", "property": "relaxed structure and formation energy", "method": {"name": "r²SCAN+U+rVV10 (U = 2.4 eV on Ni and 2.5 eV on Fe)", "program": "dft", "known_error": "On oxides and halides with a U in our tests, it missed measured formation enthalpies by 0.03 eV per atom and volumes by 2% on average. Its competing phases and elements may have used any of our builds. Put on one zero, their energies agreed within 0.13 meV per atom in nine of ten, but about one magnetic run in fifty ended in another state."}, "notes": ["A learned potential took the relaxation's first steps, and DFT finished it. No distortion of lower symmetry was looked for, except any that an order of spins or orbitals brings, so the crystal may be unstable against one.", "The hull is built from a list of measured and predicted phases of these elements, in the same method. Most of those were relaxed by a learned potential and then loosely by DFT, which in a few left the potential's cell as it was.", "The energies of the metals with a U, and of O₂, F₂ and Cl₂, each have a shift that is fitted to measured formation enthalpies.", "A label such as Fe1 counts that element's sites, in the structure's order.", "The formation energy is relative to bcc K, Ni's fitted energy, Fe's fitted energy and solid Br₂.", "Our list of phases has no other structure of this formula, so none was compared.", "In our tests on five chlorides and bromides, the gap in r²SCAN with a U was up to 1.5 eV too narrow.", "r²SCAN+U+rVV10 can choose the wrong magnetic order, or give one to a crystal that really has none.", "With a U, an order of the d orbitals can distort a crystal far more than it really does."], "caution": "Some of these results are doubtful; see the notes after them.", "values": {"formation_energy_eV_per_atom": -0.854, "energy_above_hull_meV_per_atom": 85, "band_gap_eV": 0.91, "gap_is_direct": true, "least_direct_gap_eV": 0.91, "density_g_per_cm3": 3.95, "volume_Å3_per_atom": 29.74, "magnetic_order": "ferrimagnetic", "kind_of_order_is_decided_in_this_method": false, "net_moment_μB_per_formula_unit": 7.0, "dimensions_of_bonding": 3, "is_polar": true, "nearest_neighbours_Å": {"Fe–Br": 2.32, "Ni–Br": 2.47, "K–Br": 3.23}, "neighbours": {"K": "8 Br (6 at 3.23 to 3.47 and 2 at 4.01 to 4.02 Å) [2 more Br at 4.37 to 4.41 Å]", "Ni": "6 Br at 2.47 to 2.66 Å [NiBr₆ octahedron, angles 86 to 95°]", "Fe1": "4 Br (1 at 2.32, 1 at 2.36 and 2 at 2.39 Å) [FeBr₄ tetrahedron, angles 104 to 118°]", "Fe2": "4 Br at 2.39 to 2.53 Å [FeBr₄ tetrahedron, angles 98 to 131°]", "Br1, Br3, Br6 and Br8": "1 Ni at 2.51 to 2.66 Å, 1 Fe at 2.39 to 2.53 Å (Ni–Br–Fe 122 to 126°) and 1 K at 3.23 to 3.42 Å", "Br2 and Br7": "1 Fe at 2.36 to 2.44 Å and 1 Ni at 2.47 to 2.58 Å (Fe–Br–Ni 113 to 125°)", "Br4 and Br5": "1 Fe at 2.32 to 2.39 Å and 2 K (1 at 3.31 to 3.47 and 1 at 4.01 to 4.02 Å)"}, "lowest_mixture_of_other_formulas": [{"formula": "KFeBr4", "space_group": "Pnna", "share_of_atoms": 0.5, "formation_energy_eV_per_atom": -1.126, "structure_is_by_analogy": true}, {"formula": "FeBr2", "space_group": "P-3m1", "share_of_atoms": 0.25, "formation_energy_eV_per_atom": -0.838, "structure_is_from": "the Materials Project"}, {"formula": "NiBr2", "space_group": "R-3m", "share_of_atoms": 0.25, "formation_energy_eV_per_atom": -0.666, "structure_is_from": "the Materials Project"}], "energy_above_that_mixture_meV_per_atom": 85}, "structure": {"cell": {"a": 6.441, "b": 6.445, "c": 9.217, "alpha": 84.25, "beta": 84.69, "gamma": 69.93}, "sites": [["K", "1a", 0, 0, 0], ["Ni", "1a", 0.9878, 0.0163, 0.5152], ["Fe", "1a", 0.3784, 0.4106, 0.2972], ["Fe", "1a", 0.6233, 0.6526, 0.7225], ["Br", "1a", 0.2104, 0.7493, 0.7067], ["Br", "1a", 0.2335, 0.2605, 0.5098], ["Br", "1a", 0.264, 0.804, 0.3049], ["Br", "1a", 0.2878, 0.3414, 0.0729], ["Br", "1a", 0.6608, 0.7231, 0.967], ["Br", "1a", 0.7302, 0.2398, 0.7092], ["Br", "1a", 0.7569, 0.7864, 0.488], ["Br", "1a", 0.7727, 0.2898, 0.3]], "relaxed_in": "r²SCAN+U+rVV10 (U = 2.4 eV on Ni and 2.5 eV on Fe)", "before_relaxation": {"source": "a calculated one from the Alexandria database", "space_group": "C2/m", "cell": {"a": 10.9, "b": 7.5, "c": 9.591, "beta": 95.88}, "sites": [["K", "2a", 0, 0, 0], ["Ni", "2c", 0, 0, 0.5], ["Fe", "4i", 0.3787, 0, 0.7096], ["Br", "4i", 0.234, 0, 0.5072], ["Br", "4i", 0.3039, 0, 0.9308], ["Br", "8j", 0.0117, 0.2432, 0.6984]]}}, "notes_on_the_results": {"notes": ["The crystal's relaxation began in space group C2/m with 12 atoms in the primitive cell, and didn't keep that symmetry.", "Through its 6 Br, Ni shares corners with 6 Fe. Through its 4 Br, each Fe shares corners with 3 Ni. That count leaves out K.", "The magnetic order is undecided, since the lowest states are too close to rank with confidence.", "Occupations of the d shells' natural orbitals, out of 1 for each spin, with U = 2.5 eV on Fe and 2.4 eV on Ni: Ni, majority 1.00 × 3, 0.99 × 2 and minority 1.00 × 3, 0.21, 0.19; Fe1, majority 1.00 × 5 and minority 0.27, 0.26 × 2, 0.14, 0.12; Fe2, majority 1.00 × 4, 0.99 and minority 0.99, 0.13, 0.09, 0.06, 0.05.", "The electrons with a U may settle in several states, and this is the lowest that a search found in this cell. The orbitals with a U have less symmetry than the starting structure, and the atoms were free to follow.", "The band gap is direct, at the zone-boundary point k = (0, 0.5, 0.5). Both edges of the gap belong to the minority spin. The valence bands are as high at a point near k = (−0.19, 0.34, 0.5), to within 0.01 eV. The conduction bands are as low at a point near k = (−0.25, 0.34, 0.08), to within 0.01 eV. Here k is in the reciprocal axes of the conventional cell."]}, "run_times": {"relaxation_and_ground_state": ["The learned potential PET-OMat, first guess at the structure, which DFT may not use (12 atoms): 7 s on 4 vCPUs (Intel Xeon).", "r²SCAN+U+rVV10 single point, 8 runs (12 atoms): from 9 s (18 k-points, spin-polarised, light settings) to 97 s (30 k-points, spin-polarised) on 4 vCPUs, summing to 3.9 min.", "r²SCAN+U+rVV10 single point, 66 runs: from 10 s (12 atoms, 75 k-points, spin-polarised, light settings) to 4.4 min (24 atoms, 32 k-points, spin-polarised, light settings) on 16 vCPUs (Intel Xeon), summing to 43 min.", "r²SCAN+U+rVV10 search for the lowest filling of the orbitals, 3 runs (12 atoms, spin-polarised, light settings): from 29 s (8 k-points) to 12 min (9 k-points) on 4 vCPUs, summing to 14 min.", "r²SCAN+U+rVV10 relaxation, 10 runs (spin-polarised): from 35 s (12 atoms, 100 k-points, 6 steps) to 4.7 min (24 atoms, 32 k-points, 7 steps) on 16 vCPUs (Intel Xeon), summing to 18 min.", "r²SCAN+U+rVV10 single point (24 atoms, 48 k-points, spin-polarised, light settings): 1.7 min on 16 vCPUs (Intel Xeon).", "r²SCAN+U+rVV10 single point with band energies, 2 runs (12 atoms, 120 k-points, spin-polarised): 62 s (bands at 107 k-points) and 1.7 min (bands at 213 k-points) on 16 vCPUs (Intel Xeon).", "Together these used 19 vCPU-hours."]}}